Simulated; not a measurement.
{"property": "core-level binding energies and their shifts (XPS)", "surface": "hydroxylated β-Ga₂O₃(010), with 5.8 terminal OH and 5.8 bridging OH per nm²", "species": "What this step leaves on the surface.", "step": "Co-reactant's ligand exchange, on hydroxylated β-Ga₂O₃(010), with 5.8 terminal OH and 5.8 bridging OH per nm²: first GaEt₃ binds at O–H and loses Et as C₂H₆; then the grafted group loses Et as C₂H₆ to another O–H; and in this step H₂O replaces the grafted group's Et with OH, releasing C₂H₆", "equation": "(O)₂GaEt* + H₂O → (O)₂Ga(OH)* + C₂H₆", "notation": "A star marks what is bound to the surface. The atoms before a grafted atom count the surface's hydrogens that its ligands have taken, and it may be bonded to more. Et is ethyl.", "molecules": ["GaEt₃, triethylgallium (TEGa)", "H₂O, water", "C₂H₆, ethane"], "structure_from": "r²SCAN+rVV10 in our DFT code relaxed it, after a search with a learned potential. In that functional the step's energy is -0.87 eV, where a negative one is downhill. That doesn't show that the step occurs, and the product may have lower forms.", "series": ["Core levels after a step on hydroxylated β-Ga₂O₃(010), with 5.8 terminal OH and 5.8 bridging OH per nm²: first GaL₃ binds at O–H and loses L as HL; then the grafted group loses L as HL to another O–H; and in this step H₂O replaces the grafted group's L with OH, releasing HL, changing the ligand L", "Core levels after a step on hydroxylated β-Ga₂O₃(010), with 5.8 terminal OH and 5.8 bridging OH per nm²: H₂O replaces one Et of grafted GaEt₃, changing the number of ligands lost to the surface before"], "slab": "The slab was cut from the bulk crystal, with 6 planes, of which the lowest 2 are held. Water was split on it, at places that were sought with the learned potential PET-MAD and ranked in r²SCAN+rVV10. Its back has the same ending, which is held too. Here its cell has 89 O, 49 Ga and 31 H in all, on 1.37 nm², which makes 0.73 of the added species per nm². The clean face is metastable, as a rearranged form of a slab of 168 atoms lies about 0.9 eV lower in r²SCAN+rVV10.", "definition": "A binding energy is the energy that takes one electron out of that atom's core shell, with the other electrons relaxed and the nuclei held, as in the main line of an X-ray photoelectron spectrum (XPS). It counts from the clean face's vacuum level, with the substrate's own lines held where they are on the clean face, as spectra are aligned in practice. A measured spectrum counts from the sample's Fermi level, and so lies several eV lower, so it's the distances between the lines here, the substrate's included, that compare with one. A shift is this line less the other, so that a positive one is a higher binding energy. Its initial-state part is the change in the depth of the shell's Kohn–Sham level without a hole, and its final-state part is the rest, which is negative where the hole is better screened. Satellites, multiplets and vibrations are left out.", "method": "Plane-wave PAW DFT in VASP 6.6.1, in r²SCAN, HSE06 and PBEsol, all on that one structure, with a cutoff of 450 eV, real-space projectors, Gaussian smearing of 0.05 eV, the Γ point, and the Coulomb kernel cut off across the vacuum. The PAW files are O, Ga_d and H. Each energy is the difference of two self-consistent total energies, with and without the hole (ΔSCF). The hole is spherical and has no spin, and the rest of the core is frozen. The runs have no spin. The electron leaves the slab. Our own classical correction turns the thin slab, with a hole in every cell, into a thick solid with one hole. It treats the hole as a charge in a layered dielectric (after Komsa and Pasquarello, Phys. Rev. Lett. 110, 095505, 2013), whose permittivity is the slab's own answer to a field in r²SCAN. With a hole the bands' fillings are held, with few or no empty bands, so VASP's warnings of too few bands and of their order are expected. The energy is minimised until a step gains under 3 meV, or for at most 16 steps (twice, if those still gain over 30), in PBEsol from the ground state's orbitals, and then in each other functional from the last one's. That aims at the state which grows out of the ground state, though where the hole pulls an empty level down, electrons can drift into it. Charges are Bader's, from critic2, and count the hole's own. They're only a rough guide to a shift, since a hole makes its atom's basin swell, and the border between two atoms of one element moves easily. So a species' gain of Bader electrons overstates what the hole draws from the slab, most of all where its atom is bonded to the surface. A bond here is a distance within about 0.4 Å of the sum of two covalent radii.", "scale": "The calculation gives only differences, so each functional is made to match one measured line of each element, which no shift depends on: Ga 2p3/2 at 1116.4 eV from the Fermi level in gallium (as given by the X-Ray Data Booklet), with HSE06 made to match r²SCAN on GaMe3 gas instead; O 1s at 539.9 eV in H2O gas (as given by Ozaki et al., 2016). ", "known_errors": "Our lab check was on OH, water and small molecules on oxides, half of them on TiO₂. r²SCAN missed 14 measured shifts between two lines of one element in one sample by 0.30 eV on average, or 11% of their mean size (HSE06 by 0.31 eV and PBEsol by 0.29 eV), and by 1.1 at most, and had the right sign in 14 of the 14 of 0.2 eV or more. It missed 4 distances between lines of unlike elements by 0.34 eV on average, or 0.16% (HSE06 by 0.26 eV and PBEsol by 0.53 eV), and by 0.5 at most. That met our own marks. It had no case like this one, with such a species on this sort of substrate, so these values' errors may be larger. The scale of Ga is set in a metallic crystal, and carries over to other materials less well. On such scales r²SCAN's binding energies of gases were off from measurements by -0.1 to +0.1 eV for Sn, -1.2 to -0.3 eV for Ti, -1.1 to -0.3 eV for Cr, +0.3 to +0.4 eV for Fe and +0.2 to +0.9 eV for Co (at most 0.3%), and no other element was tested. A distance between such a line and another element's has that error too, and shifts between like compounds should be surer. On the molecules by which we chose the PAW files, r²SCAN's shifts differed on average from those of all-electron PySCF, whose whole core relaxes, by 0.04 eV for Ga (2%; 4 molecules; 0.29 eV in the final-state part alone) and 0.03 eV for O (2%; 8 molecules; 0.05 eV in the final-state part alone). In tests on a few insulators and semiconductors, a line moved by 0.03 eV on average and 0.16 at most with the holes twice as far apart, at the same coverage (21 holes, in PBEsol); by 0.03 eV on average and 0.10 at most with a thicker slab (9 holes, in PBEsol); by 0.01 eV on average and 0.08 at most with a finer k-mesh (15 holes, in PBEsol); by 0.03 eV on average and 0.13 at most with a cutoff of 600 eV and exact projectors (9 holes, in r²SCAN). Between our thin slabs of one compound, the distance of the substrate's own lines from each other varies by up to about 0.4 eV (0.7 in SrTiO₃). No shift of a surface species from a free molecule was checked against measurements, and such a one also has the error of the face's vacuum level. The lines are for this coverage, and include the field of the species in the other cells. In three PBEsol tests outside metals, a quarter of the coverage moved a line by 0.14 to 0.37 eV, or 14 to 27% of the species' change to the vacuum level. A line also depends on its structure: bonds 0.02 Å shorter moved one molecule's Hf 4f by 0.22 eV.", "substrate": {"about": "Its own lines are of a hole on one atom near the clean slab's middle, which is only 6 Å under its outermost atoms, moved by their initial-state shifts to the mean of that element's atoms there.", "binding_energy_eV": {"Ga 2p3/2": {"r²SCAN": 1122.49, "HSE06": 1122.66, "PBEsol": 1122.23}, "O 1s": {"r²SCAN": 535.74, "HSE06": 535.76, "PBEsol": 535.77}}, "standard_deviation_of_those_atoms'_levels_in_r²SCAN_eV": {"Ga": 0.1, "O": 0.19}, "electronic_permittivity_in_the_slab's_middle_in_r²SCAN": 3.8, "change_of_the_vacuum_level_from_the_clean_face's_in_r²SCAN_eV": 0.26}, "lines": [{"line": "Ga 2p3/2", "atom": "Ga1", "which_is": "Ga in GaHO, bonded to O, and to 4 O of the surface", "atoms_like_it_with_itself": 1, "bond_lengths_ang": {"O": [1.8], "surface O": [1.94, 1.94, 1.97, 1.97]}, "height_over_the_clean_face's_outermost_heavy_atom_ang": -0.4, "binding_energy_eV": {"r²SCAN": 1122.44, "HSE06": 1122.61, "PBEsol": 1122.2}, "shifts": [{"from": "the substrate's own line", "eV": {"r²SCAN": -0.05, "HSE06": -0.05, "PBEsol": -0.03}, "initial-state_part_in_r²SCAN_eV": -0.43, "final-state_part_in_r²SCAN_eV": 0.38}, {"from": "free GaEt3's Ga bonded to 3 C", "eV": {"r²SCAN": -0.32, "HSE06": -0.16, "PBEsol": -0.46}, "initial-state_part_in_r²SCAN_eV": -0.17, "final-state_part_in_r²SCAN_eV": -0.15}], "in_r²SCAN": {"bader_charge_without_and_with_the_hole_e": [1.94, 2.35], "species'_gain_of_bader_electrons_with_the_hole": 0.44, "correction_for_the_hole's_images_already_included_eV": 2.49}}, {"line": "O 1s", "atom": "O2", "which_is": "O in GaHO, bonded to H and Ga", "atoms_like_it_with_itself": 1, "bond_lengths_ang": {"H": [0.96], "Ga": [1.8]}, "height_over_the_clean_face's_outermost_heavy_atom_ang": 1.4, "binding_energy_eV": {"r²SCAN": 536.13, "HSE06": 536.14, "PBEsol": 536.14}, "shifts": [{"from": "the substrate's own line", "eV": {"r²SCAN": 0.39, "HSE06": 0.38, "PBEsol": 0.37}, "initial-state_part_in_r²SCAN_eV": -1.0, "final-state_part_in_r²SCAN_eV": 1.39}, {"from": "free H2O's O bonded to 2 H", "eV": {"r²SCAN": -3.77, "HSE06": -3.76, "PBEsol": -3.76}, "initial-state_part_in_r²SCAN_eV": -1.14, "final-state_part_in_r²SCAN_eV": -2.63}], "in_r²SCAN": {"bader_charge_without_and_with_the_hole_e": [-1.26, -0.8], "species'_gain_of_bader_electrons_with_the_hole": 0.24, "correction_for_the_hole's_images_already_included_eV": 2.73}}, {"line": "O 1s", "atom": "O3", "which_is": "surface O bonded to H and Ga, and to Ga of the species", "atoms_like_it_with_itself": 2, "bond_lengths_ang": {"H": [0.97], "Ga": [1.92], "species Ga": [1.97]}, "hydrogen_bonds": ["donated to O, 2.02 Å from the H"], "height_over_the_clean_face's_outermost_heavy_atom_ang": -0.4, "binding_energy_eV": {"r²SCAN": 536.88, "HSE06": 536.91, "PBEsol": 536.81}, "shifts": [{"from": "the substrate's own line", "eV": {"r²SCAN": 1.14, "HSE06": 1.15, "PBEsol": 1.04}, "initial-state_part_in_r²SCAN_eV": 0.26, "final-state_part_in_r²SCAN_eV": 0.88}], "in_r²SCAN": {"bader_charge_without_and_with_the_hole_e": [-1.3, -0.86], "correction_for_the_hole's_images_already_included_eV": 2.45}}, {"line": "O 1s", "atom": "O4", "which_is": "surface O bonded to 2 Ga, and to Ga of the species", "atoms_like_it_with_itself": 2, "bond_lengths_ang": {"Ga": [1.85, 1.92], "species Ga": [1.94]}, "height_over_the_clean_face's_outermost_heavy_atom_ang": -1.7, "binding_energy_eV": {"r²SCAN": 535.7, "HSE06": 535.73, "PBEsol": 535.74}, "shifts": [{"from": "the substrate's own line", "eV": {"r²SCAN": -0.04, "HSE06": -0.02, "PBEsol": -0.03}, "initial-state_part_in_r²SCAN_eV": -0.11, "final-state_part_in_r²SCAN_eV": 0.07}], "in_r²SCAN": {"bader_charge_without_and_with_the_hole_e": [-1.28, -0.78], "range_of_the_like_atoms'_initial-state_shifts_from_this_one_eV": [0.0, 0.09], "correction_for_the_hole's_images_already_included_eV": 2.33}}], "agreement_of_the_functionals": {"shifts_whose_sign_they_agree_on": 4, "shifts_whose_sign_they_disagree_on": 0, "other_shifts_within_0.1_eV_of_zero_in_one_or_more": 2, "their_mean_span": "0.08 eV, or 8% of the shifts' mean size"}, "clean_face's_top_atoms'_binding_energies_in_r²SCAN_eV": ["O bonded to H and Ga, 0.2 Å deep: 536.30", "O bonded to H and Ga, 0.6 Å deep: 536.90", "Ga bonded to 4 O, 1.6 Å deep: 1122.52", "O bonded to H and 2 Ga, 1.7 Å deep: 536.92", "Ga bonded to 5 O, 1.9 Å deep: 1122.60", "Ga bonded to 6 O, 3.2 Å deep: 1122.49", "O bonded to 3 Ga, 1.9 Å deep: 535.66", "O bonded to 4 Ga, 3.3 Å deep: 535.92", "Ga bonded to 4 O, 3.4 Å deep: 1122.70"], "structure": {"about": "In Å, with z along the outward normal. The atoms with lines are numbered, and the rest of the species and the slab's nearest atoms follow.", "cell_ang": [[11.595, 0.0, 0.0], [-2.913, 11.854, 0.0], [0.0, 0.0, 24.0]], "atoms": ["Ga1 0.00 0.00 0.00", "O2 -0.08 -0.12 1.79", "O3 0.15 1.96 -0.07", "O4 -1.39 -0.11 -1.35", "H -0.02 0.74 2.21", "H -0.66 2.47 -0.24", "Ga -1.47 0.95 -2.86", "Ga -1.23 -2.00 -1.62", "Ga 1.27 1.97 -1.63", "O 1.44 0.09 -1.30", "O -0.13 -1.96 -0.07", "H -0.45 -2.27 0.79", "O 1.57 3.82 -1.54", "O -4.19 -0.02 -1.48", "O -0.02 -1.97 -3.04", "O -2.71 -2.08 -2.94", "O -1.54 3.94 -1.30", "O 0.06 1.94 -3.07", "O -3.02 1.98 -2.89", "O -1.48 0.00 -4.46", "Ga 0.11 4.90 -1.30", "Ga 1.52 -0.99 -2.82", "H -4.67 -0.50 -0.75", "H -2.09 4.42 -0.62", "Ga -4.25 -1.07 -3.00"]}, "run_times": ["the ground state of a slab in VASP, in PBEsol and then r²SCAN and then HSE06, with its answer to a field (169 atoms): 5,131 s on 16 vCPUs (AMD EPYC).", "a core hole of a slab in VASP, in PBEsol and then r²SCAN and then HSE06, 4 runs (169 atoms): 2,355 to 3,042 s each on 16 vCPUs (AMD EPYC)."]}